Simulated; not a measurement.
{"material": "Sb(0001) on V₂C(111) (ζ-Fe₂N structure)", "family": "metal films on conducting carbides and nitrides", "design": {"metal": "Sb(0001)", "substrate": "V2C(111)"}, "interface": "Sb(0001) on V₂C(111) (ζ-Fe₂N structure)", "metal_structure": "α-arsenic", "model": "A clean film on a clean face, at 0 K. It is strained to a common cell with at least six of its atoms to a layer, and never to a smaller one or a multiple of that, even where the two lattices match, so it usually meets the face at many different sites. The work of adhesion is the work to part them, or twice the metal's surface energy if that is less. The contact angle follows from it by the Young–Dupré equation.", "method": "r²SCAN+rVV10 with PAW at 450 eV, in the DFT code. The learned potential PET-MAD searched for the face's reconstruction and the film's placing, and DFT relaxed the lowest that it found, with the ceramic's lower half held and the film's outer layers rigid. There is no dipole correction. Each material's crystal and surface energy, and an insulator's band edges, were calculated once beforehand, and aren't among this design's timed runs.", "check_against_measurements": {"summary": "The work of adhesion was compared with published wetting, mostly read at second hand (Samsonov 1980, Xiao 1996, Nicholas 1998, Frage 2002, and others). Nearly all is of liquid drops, whose works were divided by 0.78, the median ratio of the liquids' measured tensions to the calculated surface energies. Only six pairs on these crystals were scored, too few for a verdict. Changes between Ag, Cu, Co and Ni on TiN were 0.89 J/m² off, against 1.68 for predicting none. The one change of substrate was 2.7 J/m² off, against a single doubtful angle for Co on ZrN, so the least change is supported only for a change of metal. On TiN and TiC, Ag, Cu, Co and Sn came out 0.5 to 1.2 J/m² too high. Pairs that reacted in the laboratory or were disputed were left out, though some are allowed here, such as Co on TiC. The angle was not scored, and the height is unchecked. Those six are all on the rock salt structure. Two that were found later, Cu on Mo₂C and Ag on Ti₂SnC, were missed by 0.1 and 0.2 J/m². The second was calculated to wet fully, so its value is just twice silver's surface energy. The other structures are unchecked, as are films of Sb, Bi and compounds.", "properties": {"work of adhesion": {"bar": "missed, with an error in a change of 1.30 J/m² where at most 0.45 was allowed, on 4 independent changes where 8 were needed", "least_change_taken_as_resolved": "1.5 J/m²"}}}, "warnings": ["To fit the cell, the film is strained by over 7% in one direction, far more than a thick film would hold. The work to part is that strained film's, while the metal's surface energy, which sets the contact angle and caps the work of adhesion, is the unstrained one."], "work_of_adhesion_J_per_m2": 0.6, "work_to_part_J_per_m2": 1.59, "work_to_part_before_sides_relax_J_per_m2": 1.91, "work_to_part_by_PET_MAD_J_per_m2": 1.26, "given_back_as_sides_relax_J_per_m2": {"film": 0.18, "ceramic": 0.15}, "contact_angle_degrees": 0, "metal_surface_energy_J_per_m2": 0.3, "ceramic_surface_energy_mean_of_both_faces_J_per_m2": 3.33, "first_layer_above_highest_ceramic_atom_angstrom": 1.5, "first_layer_to_nearest_ceramic_atom": {"Sb–V": {"least_angstrom": 2.64, "mean_angstrom": 2.73, "film_atoms": 8, "film_atoms_near_the_least": 8, "near_means_within_angstrom": 0.35}, "Sb–C": {"least_angstrom": 2.41, "mean_angstrom": 3.13, "film_atoms": 8, "film_atoms_near_the_least": 1, "near_means_within_angstrom": 0.35}}, "in_the_top_angstrom_of_a_cell_of_the_bare_face": "3 V and 2 C", "area_angstrom2": 133.8, "film_principal_strains": [0.0709, -0.0372], "angle_as_laid_between_film_shortest_in_plane_bond_and_face_shortest_repeat_degrees": 21.1, "k_mesh": [4, 2, 1], "crystals": ["V₂C is indexed in Pbcn, with a = 4.503 Å, b = 5.727 Å, c = 4.994 Å, as DFT relaxed it. It started from the Crystallography Open Database's entry 1533881, which PET-MAD relaxed first.", "Sb is indexed in R-3m, with a = 4.328 Å, c = 11.344 Å, as DFT relaxed it. It started from the Crystallography Open Database's entry 9009655, which PET-MAD relaxed first."], "structure_relaxed_by_PET_MAD": {"cell_angstrom": [[-3.016, 6.632, 0.0], [-17.158, -6.632, 0.0], [0.0, 0.0, 29.885]], "elements": ["V", "V", "V", "V", "V", "V", "V", "V", "V", "C", "C", "C", "C", "C", "C", "V", "V", "V", "V", "V", "V", "C", "C", "C", "C", "C", "C", "V", "V", "V", "V", "V", "V", "V", "V", "V", "V", "V", "V", "V", "V", "V", "V", "V", "V", "C", "C", "C", "C", "C", "C", "V", "V", "V", "V", "V", "V", "C", "C", "C", "C", "C", "C", "V", "V", "V", "V", "V", "V", "V", "V", "V", "V", "V", "V", "V", "V", "V", "V", "V", "V", "C", "C", "C", "C", "C", "C", "V", "V", "V", "V", "V", "V", "C", "C", "C", "C", "C", "C", "V", "V", "V", "V", "V", "V", "V", "V", "V", "Sb", "Sb", "Sb", "Sb", "Sb", "Sb", "Sb", "Sb", "Sb", "Sb", "Sb", "Sb", "Sb", "Sb", "Sb", "Sb", "Sb", "Sb", "Sb", "Sb", "Sb", "Sb", "Sb", "Sb", "Sb", "Sb", "Sb", "Sb", "Sb", "Sb", "Sb", "Sb", "Sb", "Sb", "Sb", "Sb", "Sb", "Sb", "Sb", "Sb", "Sb", "Sb", "Sb", "Sb", "Sb", "Sb", "Sb", "Sb"], "positions_angstrom": [[-10.901, 0.775, 5.5], [-4.177, 0.775, 5.5], [-17.626, 0.775, 5.5], [-8.181, 0.414, 6.039], [-1.457, 0.414, 6.039], [-14.906, 0.414, 6.039], [-12.804, -1.429, 6.28], [-6.08, -1.429, 6.28], [-2.371, 5.203, 6.28], [-8.032, -1.559, 6.149], [-4.323, 5.074, 6.149], [-14.756, -1.559, 6.149], [-9.519, 1.931, 6.113], [-2.794, 1.931, 6.113], [-13.228, -4.701, 6.113], [-9.956, -1.666, 6.545], [-6.247, 4.966, 6.545], [-16.68, -1.666, 6.545], [-10.938, 3.2, 6.836], [-4.214, 3.2, 6.836], [-14.647, -3.432, 6.836], [-9.908, -3.612, 6.844], [-6.199, 3.021, 6.844], [-16.632, -3.612, 6.844], [-11.374, -0.273, 6.992], [-4.649, -0.273, 6.992], [-18.098, -0.273, 6.992], [-8.149, 2.971, 7.198], [-1.425, 2.971, 7.198], [-11.858, -3.661, 7.198], [-12.818, 1.109, 7.429], [-6.093, 1.109, 7.429], [-16.526, -5.524, 7.429], [-9.98, 0.838, 7.928], [-3.256, 0.838, 7.928], [-16.705, 0.838, 7.928], [-7.927, -0.921, 8.219], [-4.218, 5.711, 8.219], [-14.652, -0.921, 8.219], [-11.799, -1.198, 8.692], [-5.074, -1.198, 8.692], [-18.523, -1.198, 8.692], [-9.722, -3.101, 8.929], [-6.013, 3.531, 8.929], [-16.447, -3.101, 8.929], [-11.707, -3.174, 9.151], [-7.998, 3.458, 9.151], [-18.432, -3.174, 9.151], [-13.215, 0.142, 9.151], [-6.491, 0.142, 9.151], [-16.924, -6.49, 9.151], [-9.983, 3.301, 9.323], [-3.259, 3.301, 9.323], [-13.692, -3.331, 9.323], [-7.877, 1.538, 9.706], [-1.16, 1.531, 9.686], [-14.598, 1.536, 9.71], [-8.35, -1.962, 9.893], [-4.637, 4.674, 9.879], [-15.064, -1.967, 9.877], [-9.856, 1.364, 9.895], [-3.132, 1.355, 9.87], [-16.586, 1.359, 9.877], [-11.835, 1.28, 10.127], [-5.106, 1.273, 10.116], [-15.553, -5.368, 10.145], [-9.74, -0.602, 10.398], [-3.02, -0.611, 10.378], [-16.462, -0.613, 10.351], [-6.931, -0.871, 10.807], [-3.246, 5.787, 10.816], [-13.654, -0.882, 10.814], [-11.593, -2.6, 11.098], [-7.89, 4.053, 11.08], [-18.31, -2.675, 11.082], [-8.766, -2.883, 11.634], [-5.065, 3.73, 11.597], [-15.496, -2.927, 11.593], [-9.745, 1.843, 11.864], [-2.993, 1.814, 11.818], [-13.432, -4.786, 11.825], [-10.217, -1.518, 12.112], [-6.49, 5.079, 12.092], [-16.934, -1.571, 12.034], [-11.712, 1.819, 12.156], [-4.96, 1.807, 12.151], [-15.38, -4.845, 12.174], [-13.684, 1.642, 12.231], [-6.935, 1.616, 12.232], [-17.349, -5.018, 12.398], [-11.666, -0.141, 12.595], [-4.874, -0.144, 12.582], [-18.363, -0.191, 12.444], [-8.41, 3.011, 12.738], [-1.699, 2.919, 12.816], [-12.072, -3.681, 12.798], [-6.832, -0.273, 12.801], [-3.148, 6.317, 12.856], [-13.637, -0.263, 12.832], [-8.788, -0.385, 12.977], [-2.09, -0.388, 12.952], [-15.566, -0.381, 12.871], [-6.74, -2.209, 13.138], [-3.028, 4.356, 13.024], [-13.471, -2.255, 13.084], [-10.849, -2.442, 13.698], [-7.042, 4.034, 13.68], [-17.5, -2.557, 13.583], [-12.075, 0.565, 15.264], [-11.473, 4.731, 15.32], [-16.531, -0.765, 15.427], [-16.059, 3.299, 15.556], [-20.825, -2.472, 15.585], [-20.254, 1.677, 15.336], [-25.478, -4.873, 14.795], [-24.421, -0.045, 15.208], [-14.296, 5.035, 16.944], [-10.504, 2.453, 16.795], [-18.681, 3.532, 17.007], [-14.677, 1.031, 16.762], [-22.737, 1.803, 16.88], [-19.117, -0.521, 16.921], [-27.111, 0.064, 16.877], [-23.589, -2.466, 16.47], [-13.014, 2.825, 19.094], [-9.362, 0.338, 19.094], [-17.304, 1.167, 19.094], [-13.651, -1.32, 19.094], [-21.593, -0.491, 19.094], [-17.941, -2.978, 19.094], [-25.883, -2.149, 19.094], [-22.23, -4.636, 19.094], [-12.009, 0.614, 20.604], [-11.372, 4.76, 20.604], [-16.299, -1.044, 20.604], [-15.662, 3.102, 20.604], [-20.588, -2.702, 20.604], [-19.951, 1.444, 20.604], [-24.878, -4.36, 20.604], [-24.241, -0.215, 20.604], [-14.02, 5.036, 22.875], [-10.367, 2.549, 22.875], [-18.309, 3.378, 22.875], [-14.657, 0.891, 22.875], [-22.598, 1.72, 22.875], [-18.946, -0.767, 22.875], [-26.888, 0.062, 22.875], [-23.236, -2.425, 22.875], [-13.014, 2.825, 24.385], [-9.362, 0.338, 24.385], [-17.304, 1.167, 24.385], [-13.651, -1.32, 24.385], [-21.593, -0.491, 24.385], [-17.941, -2.978, 24.385], [-25.883, -2.149, 24.385], [-22.23, -4.636, 24.385]]}, "structure_relaxed_by_DFT": {"cell_angstrom": [[-3.016, 6.632, 0.0], [-17.158, -6.632, 0.0], [0.0, 0.0, 29.885]], "elements": ["V", "V", "V", "V", "V", "V", "V", "V", "V", "C", "C", "C", "C", "C", "C", "V", "V", "V", "V", "V", "V", "C", "C", "C", "C", "C", "C", "V", "V", "V", "V", "V", "V", "V", "V", "V", "V", "V", "V", "V", "V", "V", "V", "V", "V", "C", "C", "C", "C", "C", "C", "V", "V", "V", "V", "V", "V", "C", "C", "C", "C", "C", "C", "V", "V", "V", "V", "V", "V", "V", "V", "V", "V", "V", "V", "V", "V", "V", "V", "V", "V", "C", "C", "C", "C", "C", "C", "V", "V", "V", "V", "V", "V", "C", "C", "C", "C", "C", "C", "V", "V", "V", "V", "V", "V", "V", "V", "V", "Sb", "Sb", "Sb", "Sb", "Sb", "Sb", "Sb", "Sb", "Sb", "Sb", "Sb", "Sb", "Sb", "Sb", "Sb", "Sb", "Sb", "Sb", "Sb", "Sb", "Sb", "Sb", "Sb", "Sb", "Sb", "Sb", "Sb", "Sb", "Sb", "Sb", "Sb", "Sb", "Sb", "Sb", "Sb", "Sb", "Sb", "Sb", "Sb", "Sb", "Sb", "Sb", "Sb", "Sb", "Sb", "Sb", "Sb", "Sb"], "positions_angstrom": [[-10.901, 0.775, 5.5], [-4.177, 0.775, 5.5], [-17.626, 0.775, 5.5], [-8.181, 0.414, 6.039], [-1.457, 0.414, 6.039], [-14.906, 0.414, 6.039], [-12.804, -1.429, 6.28], [-6.08, -1.429, 6.28], [-2.371, 5.203, 6.28], [-8.032, -1.559, 6.149], [-4.323, 5.074, 6.149], [-14.756, -1.559, 6.149], [-9.519, 1.931, 6.113], [-2.794, 1.931, 6.113], [-13.228, -4.701, 6.113], [-9.956, -1.666, 6.545], [-6.247, 4.966, 6.545], [-16.68, -1.666, 6.545], [-10.938, 3.2, 6.836], [-4.214, 3.2, 6.836], [-14.647, -3.432, 6.836], [-9.908, -3.612, 6.844], [-6.199, 3.021, 6.844], [-16.632, -3.612, 6.844], [-11.374, -0.273, 6.992], [-4.649, -0.273, 6.992], [-18.098, -0.273, 6.992], [-8.149, 2.971, 7.198], [-1.425, 2.971, 7.198], [-11.858, -3.661, 7.198], [-12.818, 1.109, 7.429], [-6.093, 1.109, 7.429], [-16.526, -5.524, 7.429], [-9.98, 0.838, 7.928], [-3.256, 0.838, 7.928], [-16.705, 0.838, 7.928], [-7.927, -0.921, 8.219], [-4.218, 5.711, 8.219], [-14.652, -0.921, 8.219], [-11.799, -1.198, 8.692], [-5.074, -1.198, 8.692], [-18.523, -1.198, 8.692], [-9.722, -3.101, 8.929], [-6.013, 3.531, 8.929], [-16.447, -3.101, 8.929], [-11.707, -3.174, 9.151], [-7.998, 3.458, 9.151], [-18.432, -3.174, 9.151], [-13.215, 0.142, 9.151], [-6.491, 0.142, 9.151], [-16.924, -6.49, 9.151], [-9.983, 3.301, 9.323], [-3.259, 3.301, 9.323], [-13.692, -3.331, 9.323], [-7.875, 1.536, 9.692], [-1.146, 1.535, 9.674], [-14.59, 1.545, 9.701], [-8.351, -1.951, 9.882], [-4.635, 4.686, 9.871], [-15.059, -1.956, 9.869], [-9.852, 1.377, 9.881], [-3.12, 1.369, 9.865], [-16.568, 1.375, 9.882], [-11.846, 1.313, 10.079], [-5.107, 1.287, 10.072], [-15.547, -5.352, 10.097], [-9.748, -0.589, 10.374], [-3.024, -0.6, 10.366], [-16.47, -0.606, 10.328], [-6.91, -0.895, 10.784], [-3.213, 5.779, 10.795], [-13.632, -0.878, 10.783], [-11.574, -2.589, 11.094], [-7.862, 4.044, 11.079], [-18.28, -2.658, 11.069], [-8.777, -2.885, 11.604], [-5.054, 3.725, 11.566], [-15.492, -2.937, 11.566], [-9.736, 1.873, 11.819], [-2.991, 1.802, 11.808], [-13.425, -4.797, 11.838], [-10.208, -1.519, 12.108], [-6.474, 5.057, 12.096], [-16.912, -1.575, 12.028], [-11.688, 1.843, 12.154], [-4.945, 1.818, 12.148], [-15.372, -4.846, 12.163], [-13.664, 1.654, 12.224], [-6.92, 1.628, 12.198], [-17.347, -5.033, 12.289], [-11.649, -0.121, 12.507], [-4.853, -0.124, 12.518], [-18.332, -0.175, 12.435], [-8.42, 3.027, 12.74], [-1.694, 2.886, 12.812], [-12.052, -3.677, 12.786], [-6.787, -0.241, 12.776], [-3.116, 6.335, 12.844], [-13.61, -0.259, 12.8], [-8.746, -0.409, 12.913], [-2.059, -0.465, 12.952], [-15.536, -0.413, 12.845], [-6.732, -2.172, 13.067], [-3.008, 4.364, 12.935], [-13.443, -2.239, 13.02], [-10.875, -2.4, 13.717], [-7.001, 3.976, 13.666], [-17.451, -2.653, 13.534], [-12.011, 0.52, 15.102], [-11.458, 4.794, 15.248], [-16.606, -0.822, 15.363], [-16.171, 3.22, 15.421], [-20.878, -2.497, 15.471], [-20.224, 1.683, 15.258], [-25.376, -4.943, 14.739], [-24.402, -0.128, 15.132], [-14.342, 4.961, 16.803], [-10.44, 2.436, 16.546], [-18.676, 3.527, 16.979], [-14.681, 0.995, 16.504], [-22.761, 1.788, 16.741], [-19.229, -0.542, 16.871], [-27.132, 0.09, 16.888], [-23.548, -2.551, 16.483], [-13.039, 2.804, 18.927], [-9.386, 0.317, 18.927], [-17.328, 1.146, 18.927], [-13.676, -1.341, 18.927], [-21.618, -0.512, 18.927], [-17.965, -2.999, 18.927], [-25.907, -2.17, 18.927], [-22.255, -4.657, 18.927], [-12.034, 0.593, 20.437], [-11.397, 4.738, 20.437], [-16.323, -1.065, 20.437], [-15.686, 3.08, 20.437], [-20.613, -2.723, 20.437], [-19.976, 1.422, 20.437], [-24.902, -4.381, 20.437], [-24.265, -0.236, 20.437], [-14.044, 5.015, 22.708], [-10.392, 2.528, 22.708], [-18.334, 3.357, 22.708], [-14.681, 0.87, 22.708], [-22.623, 1.698, 22.708], [-18.971, -0.789, 22.708], [-26.912, 0.04, 22.708], [-23.26, -2.447, 22.708], [-13.039, 2.804, 24.218], [-9.386, 0.317, 24.218], [-17.328, 1.146, 24.218], [-13.676, -1.341, 24.218], [-21.618, -0.512, 24.218], [-17.965, -2.999, 24.218], [-25.907, -2.17, 24.218], [-22.255, -4.657, 24.218]]}, "work_of_adhesion_is_capped": "The calculated work to part is larger than the metal's own work of cohesion, so the work of adhesion is the latter. The work to part is the interface's, and a margin of under about 0.1 J/m² doesn't settle which would break first.", "notes_on_the_results": {"warnings": ["The ceramic's top, from which the height is taken, is at its highest V, and 0.20 Å above the bare face's. Of the atoms in its outer 1 Å, 5 of 10 V have risen by 0.10 to 0.21 Å and 2 of 6 C have sunk by 0.12 to 0.17 Å. The rest have kept their heights within 0.1 Å."]}, "run_times": ["search of a film's placings with PET-MAD (156 atoms): 118 s on 16 vCPUs (Intel Xeon).", "r²SCAN+rVV10 relaxation of a slab, 5 runs (48 to 156 atoms): 95 to 896 s each on 16 vCPUs (AMD EPYC, Intel Xeon)."]}